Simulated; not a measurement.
{"formula": "Sc6As5S", "space_group": "C2/m", "property": "electric field gradients and quadrupole couplings", "method": {"name": "r²SCAN", "program": "dft", "known_error": "In our tests on 74 crystals, 83 quadrupole couplings of various elements lay typically 10% from the measured ones, and within 25% four times in five, though small ones can be far off."}, "notes": ["The gradients are for atoms at rest. Vzz is the tensor's principal value of largest size. A coupling is the size of eQVzz/h, for the isotope's tabulated quadrupole moment Q (Stone, IAEA, INDC(NDS)-0833, 2021). A site's number counts its element's sites in the structure's order."], "caution": "Some of these results are doubtful; see the notes after them.", "values": {"sites": {"Sc1": {"Vzz_1e21_V_per_m2": 1.46, "asymmetry": 0.05, "isotope": "45Sc", "quadrupole_coupling_size_MHz": 7.74, "highest_NQR_line_MHz": 1.66}, "Sc2": {"Vzz_1e21_V_per_m2": 1.46, "asymmetry": 0.03, "isotope": "45Sc", "quadrupole_coupling_size_MHz": 7.76, "highest_NQR_line_MHz": 1.66}, "As1": {"Vzz_1e21_V_per_m2": -0.64, "asymmetry": 0.84, "Vzz_axis": "towards a neighbouring Sc", "isotope": "75As", "quadrupole_coupling_size_MHz": 4.81, "highest_NQR_line_MHz": 2.68}, "As2": {"Vzz_1e21_V_per_m2": 0.36, "asymmetry": 0.19, "Vzz_axis": "at 20° to its shortest bond (to Sc)", "isotope": "75As", "quadrupole_coupling_size_MHz": 2.68, "highest_NQR_line_MHz": 1.35}, "As3": {"Vzz_1e21_V_per_m2": -0.29, "asymmetry": 0.42, "Vzz_axis": "at 53° to its shortest bond (to Sc)", "isotope": "75As", "quadrupole_coupling_size_MHz": 2.2, "highest_NQR_line_MHz": 1.13}, "S": {"Vzz_1e21_V_per_m2": 0.05, "asymmetry": 0.82, "isotope": "33S", "quadrupole_coupling_size_MHz": 0.088, "highest_NQR_line_MHz": 0.049}}}, "structure": {"cell": {"a": 6.658, "b": 11.524, "c": 6.654, "beta": 109.48}, "sites": [["Sc", "4i", 0.2503, 0, 0.751], ["Sc", "8j", 0.2498, 0.3334, 0.7498], ["As", "2a", 0, 0, 0], ["As", "4g", 0, 0.3333, 0], ["As", "4h", 0, 0.1667, 0.5], ["S", "2d", 0, 0.5, 0.5]], "relaxed_in": "r²SCAN", "starting_structure": "a calculated one from the Alexandria database"}, "ground_state": {"method": "r²SCAN", "program": "dft", "energy_above_hull_meV_per_atom": 0, "magnetic_order": "none"}, "notes_on_the_results": {"notes": ["At As1, a coarser mesh of k-points changes the gradient by 6%.", "At As2, a coarser mesh of k-points changes the gradient by 13%.", "At As3, a coarser mesh of k-points changes the gradient by 15%.", "By Löwdin's projections, As1's p orbital along the axis of Vzz holds 1.39 electrons, and the two across it 1.39 each on average; As2's p orbital along the axis of Vzz holds 1.39 electrons, and the two across it 1.39 each on average; As3's p orbital along the axis of Vzz holds 1.39 electrons, and the two across it 1.39 each on average. These counts move charge from anions to cations, so they compare only between sites with like neighbours, and to about 0.03 electron. In our tests an imbalance of under 0.2 electron followed the gradient poorly.", "At Sc1, Sc2 and S, a coarser mesh of k-points may change the gradient by up to a quarter, or by 0.04 × 10²¹ V/m² where it is small.", "Where the asymmetry is near 1, Vzz's sign and axis say little."]}, "run_times": {"this_property": ["r²SCAN single point with electric field gradients, 2 runs (12 atoms): 15 s (448 k-points) and 21 s (768 k-points) on 16 vCPUs (AMD EPYC).", "r²SCAN single point (12 atoms, 448 k-points): 16 s on 16 vCPUs (AMD EPYC).", "Together these used 14 vCPU-minutes."]}}